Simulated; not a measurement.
{"formula": "Ba2CaB6O12", "space_group": "R-3c", "property": "orbital make-up of the electronic states", "method": {"name": "r²SCAN, with Löwdin's projections of the states", "program": "our DFT code", "known_error": "In our tests on 61 crystals, our DFT code and VASP agreed within 0.05 eV on a centre and 1 point on a share nine times in ten, but another choice of orbitals often changes a share by 10 to 60% of itself, and typically moves a centre by 0.1 eV, or by 0.3 for an early metal's d and 0.7 for a metal's p."}, "notes": ["Our DFT code projects the states on free atoms' orbitals, made orthogonal by Löwdin's method, and our own script averages over energy, so counts and shares are approximate.", "A shell's centre is the mean energy of the middle 80% of its filled states, over all its element's atoms, and its marks are the means around their 10% and 90% points. Its count includes its share of the bonds, so a formally empty shell has one too.", "What a shell has below the lowest energy that is counted, as in the 2s bands of N, O and F, is left out, so its count can be short.", "Energies are from the valence-band top, and states are counted down to −12 eV, or −17 for Ba 5p. A shell may have gaps between its marks, so its centre is a mean and needn't be a level. Weight in a distant band can pull a mark far out, and the centre too.", "The shares of the highest filled and the lowest empty state are means over any states that are degenerate with them. Those within 0.3 eV can differ, since a flatter band nearby can outweigh that state.", "The empty d shells of Ba and Ca are projected on for the shares, and not for the counts.", "The d shells of Ba and Ca are wide enough to take in part of the neighbours' states, so their weight in the filled states can be too high.", "These states are calculated without spin–orbit coupling, which would split Ba 5p.", "The remaining notes are on the crystal's structure and ground state.", "The gap in r²SCAN is typically 20 to 30% too narrow, by our tests."], "caution": "Some of these results are doubtful; see the notes after them.", "structure": {"cell": {"a": 7.153, "c": 35.59}, "sites": [["Ba", "12c", 0, 0, 0.1462], ["Ca", "6a", 0, 0, 0.25], ["B", "36f", 0.0457, 0.2184, 0.4582], ["O", "36f", 0.0024, 0.2507, 0.7937], ["O", "36f", 0.0437, 0.2107, 0.5428]], "relaxed_in": "r²SCAN", "starting_structure": "a calculated one from the Materials Cloud three-dimensional crystals database, as copied in the data set Massive Atomic Diversity"}, "values": {"filled_shells": {"Ba 5p": {"electrons_per_atom": 5.9, "centre_eV": -9.96, "lower_mark_eV": -10.1, "upper_mark_eV": -8.9}, "B 2p": {"electrons_per_atom": 1.1, "centre_eV": -4.71, "lower_mark_eV": -7.5, "upper_mark_eV": -1.9}, "O 2p": {"electrons_per_atom": 5.0, "centre_eV": -2.65, "lower_mark_eV": -7.0, "upper_mark_eV": -0.6}}, "shares_within_0.3_eV_of_the_valence_band_top_percent": {"O 2p": 93, "Ba 5d": 2, "Ca 3d": 1, "B 2p": 1, "the rest": 3}, "shares_within_0.3_eV_of_the_conduction_band_bottom_percent": {"Ba 5d": 6, "Ca 3d": 4, "B 2p": 2, "O 2p": 2, "the rest": 86}, "shares_of_the_highest_filled_state_percent": {"O 2p": 95, "Ca 3d": 1, "Ba 5d": 1, "the rest": 3}, "shares_of_the_lowest_empty_state_percent": {"Ba 5d": 4, "Ca 3d": 4, "B 2p": 2, "O 2p": 1, "the rest": 90}}, "ground_state": {"method": "r²SCAN", "program": "our DFT code", "energy_above_hull_meV_per_atom": 0, "magnetic_order": "none"}, "notes_on_the_results": {"notes": ["The highest energy at which Ba 5p holds most of the states is −9.85 eV, and the next band begins 2.05 eV above that.", "The rest of the states lies in shells that aren't named, such as most elements' outer s, or in no orbital, as between the atoms. At the conduction-band bottom it is so large that the named shells are a poor description. Most metals' empty p shells aren't projected on, so their neighbours' counts and shares take in part of that weight."]}, "run_times": {"this_property": ["Our DFT code, r²SCAN single point with density of states, 2 runs (42 atoms, 4×4×4 k-mesh, 9×9×9 k-mesh for the density of states): 55 to 62 s each on 16 vCPUs (AMD EPYC).", "Of these, the runs added for the analysis of the shells (methods run: r²SCAN) used 15 vCPU-minutes.", "Of these, the runs added for the analysis of the band edges (methods run: r²SCAN) used 17 vCPU-minutes.", "A calculation may also rest on runs that weren't added for it."]}}